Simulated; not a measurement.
{"series": "The cleavage of D0₂₂ TiAl3", "what_changes": "the plane", "about": "These values are gathered from the members' own records, and the series may have further members that aren't given here. A pair of members is compared in the methods that have both. The methods disagree on it if two put it in opposite orders, each by more than any stated margin, and it's otherwise too close to tell if one is within that margin. Signs are counted likewise. A percentage is null where the mean size is within the margin. Agreement between methods doesn't show that they're right.", "quantities": [{"quantity": "the lowest relaxed work of separation, in J/m²", "methods_and_checks": ["The work of separation is the energy to part the crystal at a cut, per unit area, and so is the sum of the two new faces' energies. The rigid one moves the two sides apart with no atom relaxed, and the traction is its slope with the opening. r²SCAN relaxed a member in VASP 6.6.1 (a patched build), and any other functional is a single point on its structures, strained to its own lattice but for HSE06 and r²SCAN+rVV10. The main method missed its check against published measurements, most of them taken from abstracts or at second hand: Griffith's toughness was off by 64% (1.3 MPa√m) at the median of 12 measured planes of metallic crystals, and too low in 9, as plastic flow adds to the real one, and the order was right in 60% of the pairs whose measurements differ by over 30%. The plane of lowest toughness was one that is seen to cleave most readily in 36 of 47 crystals."], "members": [{"member": "(0 0 1)", "note": "From either of two starts, a single point for PBEsol's value kept under half the moments of the state that it repeats, so it may be another magnetic state's. r²SCAN gave the host's atoms at the faces moments of up to 0.93 μB, though the crystal isn't a magnet. It tends to overstate metals' magnetism.", "r2SCAN": 3.81, "PBEsol": 3.98, "RPBE": 3.36, "r2SCAN+rVV10": 4.16}, {"member": "(1 0 1)", "note": "From either of two starts, a single point for PBEsol's value kept under half the moments of the state that it repeats, so it may be another magnetic state's. From either of two starts, a single point for RPBE's value kept under half the moments of the state that it repeats, so it may be another magnetic state's. r²SCAN gave the host's atoms at the faces moments of up to 0.76 μB, though the crystal isn't a magnet. It tends to overstate metals' magnetism.", "r2SCAN": 3.76, "PBEsol": 3.89, "RPBE": 3.23, "r2SCAN+rVV10": 4.11}, {"member": "(1 1 0)", "note": "From either of two starts, a single point for PBEsol's value kept under half the moments of the state that it repeats, so it may be another magnetic state's. From either of two starts, a single point for RPBE's value kept under half the moments of the state that it repeats, so it may be another magnetic state's. r²SCAN gave the host's atoms at the faces moments of up to 0.84 μB, though the crystal isn't a magnet. It tends to overstate metals' magnetism.", "r2SCAN": 3.78, "PBEsol": 3.88, "RPBE": 3.21, "r2SCAN+rVV10": 4.15}, {"member": "(1 0 0)", "note": "From either of two starts, a single point for PBEsol's value kept under half the moments of the state that it repeats, so it may be another magnetic state's. From either of two starts, a single point for RPBE's value kept under half the moments of the state that it repeats, so it may be another magnetic state's. r²SCAN gave the host's atoms at the faces moments of up to 0.31 μB, though the crystal isn't a magnet. It tends to overstate metals' magnetism.", "r2SCAN": 3.95, "PBEsol": 3.98, "RPBE": 3.38, "r2SCAN+rVV10": 4.29}], "agreement": {"margin": 0.03, "all methods": {"on_each_member's_sign": {"agree": 4, "disagree": 0}, "on_each_pair's_order": {"agree": 3, "disagree": 0, "too_close_to_tell": 3}}, "PBEsol against r2SCAN": {"on_each_member's_sign": {"agree": 4, "disagree": 0}, "on_each_pair's_order": {"agree": 3, "disagree": 0, "too_close_to_tell": 3}, "mean_difference": 0.108, "mean_absolute_difference_as_percent_of_the_mean_size": 2.8, "mean_absolute_difference_in_changes_between_members_as_percent_of_their_mean_size": 75.0}, "RPBE against r2SCAN": {"on_each_member's_sign": {"agree": 4, "disagree": 0}, "on_each_pair's_order": {"agree": 3, "disagree": 0, "too_close_to_tell": 3}, "mean_difference": -0.53, "mean_absolute_difference_as_percent_of_the_mean_size": 13.9, "mean_absolute_difference_in_changes_between_members_as_percent_of_their_mean_size": 66.7}, "r2SCAN+rVV10 against r2SCAN": {"on_each_member's_sign": {"agree": 4, "disagree": 0}, "on_each_pair's_order": {"agree": 4, "disagree": 0, "too_close_to_tell": 2}, "mean_difference": 0.353, "mean_absolute_difference_as_percent_of_the_mean_size": 9.2, "mean_absolute_difference_in_changes_between_members_as_percent_of_their_mean_size": 15.0}}}, {"quantity": "the rigid work of separation, in J/m²", "methods_and_checks": ["The work of separation is the energy to part the crystal at a cut, per unit area, and so is the sum of the two new faces' energies. The rigid one moves the two sides apart with no atom relaxed, and the traction is its slope with the opening. r²SCAN relaxed a member in VASP 6.6.1 (a patched build), and any other functional is a single point on its structures, strained to its own lattice but for HSE06 and r²SCAN+rVV10. The main method missed its check against published measurements, most of them taken from abstracts or at second hand: Griffith's toughness was off by 64% (1.3 MPa√m) at the median of 12 measured planes of metallic crystals, and too low in 9, as plastic flow adds to the real one, and the order was right in 60% of the pairs whose measurements differ by over 30%. The plane of lowest toughness was one that is seen to cleave most readily in 36 of 47 crystals."], "members": [{"member": "(0 0 1)", "note": "From either of two starts, a single point for PBEsol's value kept under half the moments of the state that it repeats, so it may be another magnetic state's. r²SCAN gave the host's atoms at the faces moments of up to 0.93 μB, though the crystal isn't a magnet. It tends to overstate metals' magnetism.", "r2SCAN": 3.91, "PBEsol": 4.04, "RPBE": 3.41, "r2SCAN+rVV10": 4.26}, {"member": "(1 0 1)", "note": "From either of two starts, a single point for PBEsol's value kept under half the moments of the state that it repeats, so it may be another magnetic state's. From either of two starts, a single point for RPBE's value kept under half the moments of the state that it repeats, so it may be another magnetic state's. r²SCAN gave the host's atoms at the faces moments of up to 0.76 μB, though the crystal isn't a magnet. It tends to overstate metals' magnetism.", "r2SCAN": 4.18, "PBEsol": 4.26, "RPBE": 3.62, "r2SCAN+rVV10": 4.52}, {"member": "(1 1 0)", "note": "From either of two starts, a single point for PBEsol's value kept under half the moments of the state that it repeats, so it may be another magnetic state's. From either of two starts, a single point for RPBE's value kept under half the moments of the state that it repeats, so it may be another magnetic state's. r²SCAN gave the host's atoms at the faces moments of up to 0.84 μB, though the crystal isn't a magnet. It tends to overstate metals' magnetism.", "r2SCAN": 4.02, "PBEsol": 4.14, "RPBE": 3.47, "r2SCAN+rVV10": 4.37}, {"member": "(1 0 0)", "note": "From either of two starts, a single point for PBEsol's value kept under half the moments of the state that it repeats, so it may be another magnetic state's. From either of two starts, a single point for RPBE's value kept under half the moments of the state that it repeats, so it may be another magnetic state's. r²SCAN gave the host's atoms at the faces moments of up to 0.31 μB, though the crystal isn't a magnet. It tends to overstate metals' magnetism.", "r2SCAN": 3.97, "PBEsol": 4.0, "RPBE": 3.39, "r2SCAN+rVV10": 4.31}], "agreement": {"margin": 0.03, "all methods": {"on_each_member's_sign": {"agree": 4, "disagree": 0}, "on_each_pair's_order": {"agree": 5, "disagree": 1}}, "PBEsol against r2SCAN": {"on_each_member's_sign": {"agree": 4, "disagree": 0}, "on_each_pair's_order": {"agree": 5, "disagree": 1}, "mean_difference": 0.09, "mean_absolute_difference_as_percent_of_the_mean_size": 2.2, "mean_absolute_difference_in_changes_between_members_as_percent_of_their_mean_size": 39.5}, "RPBE against r2SCAN": {"on_each_member's_sign": {"agree": 4, "disagree": 0}, "on_each_pair's_order": {"agree": 5, "disagree": 0, "too_close_to_tell": 1}, "mean_difference": -0.547, "mean_absolute_difference_as_percent_of_the_mean_size": 13.6, "mean_absolute_difference_in_changes_between_members_as_percent_of_their_mean_size": 29.1}, "r2SCAN+rVV10 against r2SCAN": {"on_each_member's_sign": {"agree": 4, "disagree": 0}, "on_each_pair's_order": {"agree": 6, "disagree": 0}, "mean_difference": 0.345, "mean_absolute_difference_as_percent_of_the_mean_size": 8.6, "mean_absolute_difference_in_changes_between_members_as_percent_of_their_mean_size": 4.7}}}, {"quantity": "the peak of the rigid traction, in GPa", "methods_and_checks": ["The work of separation is the energy to part the crystal at a cut, per unit area, and so is the sum of the two new faces' energies. The rigid one moves the two sides apart with no atom relaxed, and the traction is its slope with the opening. r²SCAN relaxed a member in VASP 6.6.1 (a patched build), and any other functional is a single point on its structures, strained to its own lattice but for HSE06 and r²SCAN+rVV10. The main method missed its check against published measurements, most of them taken from abstracts or at second hand: Griffith's toughness was off by 64% (1.3 MPa√m) at the median of 12 measured planes of metallic crystals, and too low in 9, as plastic flow adds to the real one, and the order was right in 60% of the pairs whose measurements differ by over 30%. The plane of lowest toughness was one that is seen to cleave most readily in 36 of 47 crystals."], "members": [{"member": "(0 0 1)", "note": "From either of two starts, a single point for PBEsol's value kept under half the moments of the state that it repeats, so it may be another magnetic state's. r²SCAN gave the host's atoms at the faces moments of up to 0.93 μB, though the crystal isn't a magnet. It tends to overstate metals' magnetism.", "r2SCAN": 24.2, "PBEsol": 23.5, "RPBE": 20.9, "r2SCAN+rVV10": 24.7}, {"member": "(1 0 1)", "note": "From either of two starts, a single point for PBEsol's value kept under half the moments of the state that it repeats, so it may be another magnetic state's. From either of two starts, a single point for RPBE's value kept under half the moments of the state that it repeats, so it may be another magnetic state's. r²SCAN gave the host's atoms at the faces moments of up to 0.76 μB, though the crystal isn't a magnet. It tends to overstate metals' magnetism.", "r2SCAN": 25.2, "PBEsol": 23.9, "RPBE": 21.5, "r2SCAN+rVV10": 25.7}, {"member": "(1 1 0)", "note": "From either of two starts, a single point for PBEsol's value kept under half the moments of the state that it repeats, so it may be another magnetic state's. From either of two starts, a single point for RPBE's value kept under half the moments of the state that it repeats, so it may be another magnetic state's. r²SCAN gave the host's atoms at the faces moments of up to 0.84 μB, though the crystal isn't a magnet. It tends to overstate metals' magnetism.", "r2SCAN": 25.9, "PBEsol": 25.0, "RPBE": 22.2, "r2SCAN+rVV10": 26.5}, {"member": "(1 0 0)", "note": "From either of two starts, a single point for PBEsol's value kept under half the moments of the state that it repeats, so it may be another magnetic state's. From either of two starts, a single point for RPBE's value kept under half the moments of the state that it repeats, so it may be another magnetic state's. r²SCAN gave the host's atoms at the faces moments of up to 0.31 μB, though the crystal isn't a magnet. It tends to overstate metals' magnetism.", "r2SCAN": 25.7, "PBEsol": 24.6, "RPBE": 22.0, "r2SCAN+rVV10": 26.3}], "agreement": {"margin": 0.3, "all methods": {"on_each_member's_sign": {"agree": 4, "disagree": 0}, "on_each_pair's_order": {"agree": 5, "disagree": 0, "too_close_to_tell": 1}}, "PBEsol against r2SCAN": {"on_each_member's_sign": {"agree": 4, "disagree": 0}, "on_each_pair's_order": {"agree": 5, "disagree": 0, "too_close_to_tell": 1}, "mean_difference": -1.0, "mean_absolute_difference_as_percent_of_the_mean_size": 4.0, "mean_absolute_difference_in_changes_between_members_as_percent_of_their_mean_size": 35.7}, "RPBE against r2SCAN": {"on_each_member's_sign": {"agree": 4, "disagree": 0}, "on_each_pair's_order": {"agree": 5, "disagree": 0, "too_close_to_tell": 1}, "mean_difference": -3.6, "mean_absolute_difference_as_percent_of_the_mean_size": 14.3, "mean_absolute_difference_in_changes_between_members_as_percent_of_their_mean_size": 21.4}, "r2SCAN+rVV10 against r2SCAN": {"on_each_member's_sign": {"agree": 4, "disagree": 0}, "on_each_pair's_order": {"agree": 5, "disagree": 0, "too_close_to_tell": 1}, "mean_difference": 0.55, "mean_absolute_difference_as_percent_of_the_mean_size": 2.2, "mean_absolute_difference_in_changes_between_members_as_percent_of_their_mean_size": 7.1}}}, {"quantity": "Griffith's toughness at its least, in MPa√m", "methods_and_checks": ["The work of separation is the energy to part the crystal at a cut, per unit area, and so is the sum of the two new faces' energies. The rigid one moves the two sides apart with no atom relaxed, and the traction is its slope with the opening. r²SCAN relaxed a member in VASP 6.6.1 (a patched build), and any other functional is a single point on its structures, strained to its own lattice but for HSE06 and r²SCAN+rVV10. The main method missed its check against published measurements, most of them taken from abstracts or at second hand: Griffith's toughness was off by 64% (1.3 MPa√m) at the median of 12 measured planes of metallic crystals, and too low in 9, as plastic flow adds to the real one, and the order was right in 60% of the pairs whose measurements differ by over 30%. The plane of lowest toughness was one that is seen to cleave most readily in 36 of 47 crystals."], "members": [{"member": "(0 0 1)", "note": "From either of two starts, a single point for PBEsol's value kept under half the moments of the state that it repeats, so it may be another magnetic state's. r²SCAN gave the host's atoms at the faces moments of up to 0.93 μB, though the crystal isn't a magnet. It tends to overstate metals' magnetism.", "r2SCAN": 0.94}, {"member": "(1 0 1)", "note": "From either of two starts, a single point for PBEsol's value kept under half the moments of the state that it repeats, so it may be another magnetic state's. From either of two starts, a single point for RPBE's value kept under half the moments of the state that it repeats, so it may be another magnetic state's. r²SCAN gave the host's atoms at the faces moments of up to 0.76 μB, though the crystal isn't a magnet. It tends to overstate metals' magnetism.", "r2SCAN": 0.91}, {"member": "(1 1 0)", "note": "From either of two starts, a single point for PBEsol's value kept under half the moments of the state that it repeats, so it may be another magnetic state's. From either of two starts, a single point for RPBE's value kept under half the moments of the state that it repeats, so it may be another magnetic state's. r²SCAN gave the host's atoms at the faces moments of up to 0.84 μB, though the crystal isn't a magnet. It tends to overstate metals' magnetism.", "r2SCAN": 0.92}, {"member": "(1 0 0)", "note": "From either of two starts, a single point for PBEsol's value kept under half the moments of the state that it repeats, so it may be another magnetic state's. From either of two starts, a single point for RPBE's value kept under half the moments of the state that it repeats, so it may be another magnetic state's. r²SCAN gave the host's atoms at the faces moments of up to 0.31 μB, though the crystal isn't a magnet. It tends to overstate metals' magnetism.", "r2SCAN": 0.93}]}]}